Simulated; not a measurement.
{"formula": "Li2NpHfO6", "space_group": "P2_1/c", "property": "magnetic ground state among collinear orders", "method": {"name": "r²SCAN", "program": "dft", "known_error": "On compounds of Ce, Yb and the actinides in our tests, it told rightly whether a magnet has a net moment or is an antiferromagnet in 29 of 41, and gave moments to 30 of 43 that have no magnetic order."}, "notes": ["The moments are spins alone, and a site's is that within a sphere whose radius is about 0.4 of its atom's shortest bond.", "A label such as O1 counts that element's sites, in the structure's order.", "The values with spin–orbit coupling rest on a further run, with no atom moved and the spins started along c. All the others leave it out. A small change in an actinide's spin doesn't show that the coupling matters little.", "A partly filled 5f shell has several states in r²SCAN, and a calculation can end in one that is up to 0.1 eV per atom above the lowest, with another gap and another ranking of the magnetic orders.", "The moments on neptunium are the spins alone, without the orbital moment, which opposes the spin and is usually as large or larger. The real moments on neptunium, and their order, may be quite different, or they may vanish.", "r²SCAN puts the filled 5f levels of neptunium too high and the empty ones too low, so the real gap may be much wider than r²SCAN's, as it was by 1.5 to 2 eV in our tests of three dioxides.", "With spin–orbit coupling a gap in r²SCAN is usually too narrow, so it needn't be nearer the real one than the gap without."], "caution": "Some of these results are doubtful; see the notes after them.", "structure": {"cell": {"a": 5.322, "b": 5.635, "c": 9.463, "beta": 124.22}, "sites": [["Li", "4e", 0.247, 0.0198, 0.7496], ["Np", "2a", 0, 0, 0], ["Hf", "2d", 0.5, 0, 0.5], ["O", "4e", 0.1213, 0.5357, 0.7495], ["O", "4e", 0.2403, 0.1881, 0.5636], ["O", "4e", 0.3844, 0.6855, 0.5647]], "relaxed_in": "r²SCAN", "starting_structure": "a calculated one from the Alexandria database"}, "values": {"magnetic_order": "antiferromagnetic", "kind_of_order_is_decided_in_this_method": true, "net_moment_μB_per_formula_unit": 0.0, "site_moments_μB": {"Np": [1.02, -1.02], "O1": [0.04, -0.04], "O2": [0.04, -0.04], "O3": [0.04, -0.04]}, "with_spin_orbit": {"sizes_of_spin_moments_μB": {"Np": 0.94}}, "without_it_on_the_same_k_points": {"sizes_of_spin_moments_μB": {"Np": 1.02}}, "list_of_orders": [{"order": "the ground state's order (spins opposed in all of the Np–Np pairs at 5.32 Å, half at 5.51 Å and none at 5.64 Å)", "energy_meV_per_magnetic_atom": -0.8}, {"order": "spins opposed in none of the Np–Np pairs at 5.32 Å, half at 5.51 Å and all at 5.64 Å", "energy_meV_per_magnetic_atom": -0.4}, {"order": "spins opposed in none of the Np–Np pairs at 5.32 Å, half at 5.51 Å and none at 5.64 Å", "energy_meV_per_magnetic_atom": -0.2}, {"order": "parallel spins", "energy_meV_per_magnetic_atom": 0}]}, "ground_state": {"method": "r²SCAN", "program": "dft", "energy_above_hull_meV_per_atom": 65}, "notes_on_the_results": {"notes": ["By their coarse meshes of k-points, the list's energies can be several meV off.", "Spins are opposed in all of the Np–Np pairs at 5.32 Å and in half at 5.51 Å. The spins form alternating (100) layers, 4.4 Å apart.", "This is the lowest state found from nine collinear starts. The list's distances and energies, per Np, are from rougher runs with fewer k-points, on the structure relaxed from parallel spins. With the full k-points, and relaxed only where that promised a gain, this state lies 0.9 meV per Np below parallel spins. Relaxing this order promised next to no gain, so its structure is the one to which the parallel start relaxed. The list leaves out further states, from +0.4 up.", "The ground state's band edges weren't searched for again with spin–orbit coupling, so its gap with that may be too wide."]}}